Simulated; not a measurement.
{"formula": "Nb4SnB2As", "space_group": "P-6m2", "property": "orbital make-up of the electronic states", "method": {"name": "r²SCAN, with Löwdin's projections of the states", "program": "our DFT code", "known_error": "In our tests on 61 crystals, our DFT code and VASP agreed within 0.05 eV on a centre and 1 point on a share nine times in ten, but another choice of orbitals often changes a share by 10 to 60% of itself, and typically moves a centre by 0.1 eV, or by 0.3 for an early metal's d and 0.7 for a metal's p."}, "notes": ["Our DFT code projects the states on free atoms' orbitals, made orthogonal by Löwdin's method, and our own script averages over energy, so counts and shares are approximate.", "A shell's centre is the mean energy of the middle 80% of its filled states, over all its element's atoms, and its marks are the means around their 10% and 90% points. Its count includes its share of the bonds, so a formally empty shell has one too.", "Energies are from the Fermi level, and states are counted down to −17 eV. A shell may have gaps between its marks, so its centre is a mean and needn't be a level. Weight in a distant band can pull a mark far out, and the centre too.", "Densities of states are of both spins, and are converged to about 5%, except beside narrow peaks and in dips. Those at the Fermi level are averaged over about 0.1 eV, so beside a steep edge they take in its tail.", "The rest of the states lies in shells that aren't named, such as most elements' outer s, or in no orbital, as between the atoms. Most metals' empty p shells aren't projected on, so their neighbours' counts and shares take in part of that weight.", "These states are calculated without spin–orbit coupling, which would split Sn 5p.", "The remaining notes are on the crystal's structure and ground state.", "r²SCAN puts grey tin, the reference for Sn, about 0.1 eV per atom too far below white tin, the metal (against the real difference in Mehl et al., arXiv:2010.07168). So a metal's formation energy can be about 0.1 eV too high for each Sn atom, as our fit to measured intermetallics also finds, with a wide scatter. That changes its energy above the hull only where elemental Sn is a competing phase."], "values": {"filled_shells": {"Nb 4d": {"electrons_per_atom": 4.2, "centre_eV": -2.87, "lower_mark_eV": -6.6, "upper_mark_eV": -0.8}, "Sn 5s": {"electrons_per_atom": 1.4, "centre_eV": -7.85, "lower_mark_eV": -10.2, "upper_mark_eV": -4.1}, "Sn 5p": {"electrons_per_atom": 2.6, "centre_eV": -3.28, "lower_mark_eV": -7.2, "upper_mark_eV": -1.5}, "B 2p": {"electrons_per_atom": 2.4, "centre_eV": -3.04, "lower_mark_eV": -4.8, "upper_mark_eV": -1.9}, "As 4s": {"electrons_per_atom": 1.5, "centre_eV": -11.72, "lower_mark_eV": -12.8, "upper_mark_eV": -8.5}, "As 4p": {"electrons_per_atom": 3.5, "centre_eV": -3.74, "lower_mark_eV": -5.8, "upper_mark_eV": -1.4}}, "states_at_the_fermi_level_per_eV_per_atom": 0.36, "mean_states_per_eV_per_atom_in_ranges_from_the_fermi_level": {"−1.5 to 0 eV": 0.38, "−0.3 to 0 eV": 0.4, "0 to 0.3 eV": 0.34, "0 to 1.5 eV": 0.45}, "shares_at_the_fermi_level_percent": {"Nb 4d": 82, "Sn 5p": 8, "B 2p": 4, "As 4p": 2, "Sn 5s": 1, "the rest": 2}, "states_at_the_fermi_level_per_eV_per_atom_of_its_element": {"Nb 4d": 0.59, "Sn 5s": 0.027, "Sn 5p": 0.23, "B 2p": 0.063, "As 4s": 0.01, "As 4p": 0.071}}, "structure": {"cell": {"a": 3.352, "c": 12.902}, "sites": [["Nb", "2g", 0, 0, 0.3606], ["Nb", "2h", "1/3", "2/3", 0.1737], ["Sn", "1a", 0, 0, 0], ["B", "2i", "2/3", "1/3", 0.2651], ["As", "1d", "1/3", "2/3", 0.5]], "relaxed_in": "r²SCAN", "starting_structure": "a calculated one from the Open Quantum Materials Database"}, "ground_state": {"method": "r²SCAN", "program": "our DFT code", "energy_above_hull_meV_per_atom": 42, "magnetic_order": "none"}, "notes_on_the_results": {"notes": ["Within 1.5 eV of the Fermi level the density of states, per eV and atom and averaged over about 0.1 eV, is highest (0.75) at −1.10 eV. It stays above half of that from −1.33 to −0.88 eV. Within 1.5 eV of the Fermi level it is lowest (0.17) at −0.45 eV."]}, "run_times": {"this_property": ["Our DFT code, r²SCAN single point with density of states (8 atoms, 432 k-points, 2,645-point k-mesh for the density of states): 50 s on 4 vCPUs (AMD EPYC)."]}}